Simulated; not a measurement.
{"formula": "C11H15N3O5", "space_group": "P-1", "property": "spin–orbit splittings at the band edges", "method": {"name": "r²SCAN with spin–orbit coupling", "program": "dft", "known_error": "In our tests on 11 semiconductors with no atom heavier than tellurium, r²SCAN's split-off energies were typically 5% under the measured ones (in Carrier and Wei, arXiv:cond-mat/0403409), while its gaps are usually too narrow, and its spin splittings have had only one test against measurement (Sakano et al., arXiv:1205.3005)."}, "notes": ["The bands, and so the gap, were made self-consistent with spin–orbit coupling, with no atom moved.", "The crystal has an inversion, which with time reversal keeps every level twofold, so no band's spins are split.", "Coordinates of k are in the reciprocal axes of the conventional cell.", "The remaining notes are on the crystal's structure and ground state.", "In a crystal of molecules, the gap in r²SCAN+rVV10 was typically 35 to 45% narrower than by G₀W₀ in our tests."], "structure": {"cell": {"a": 5.014, "b": 7.92, "c": 15.79, "alpha": 78.69, "beta": 82.66, "gamma": 73.64}, "sites": [["C", "2i", 0.0163, 0.4378, 0.2168], ["C", "2i", 0.0576, 0.5801, 0.1398], ["C", "2i", 0.047, 0.1934, 0.6631], ["C", "2i", 0.1067, 0.271, 0.579], ["C", "2i", 0.1554, 0.3796, 0.9252], ["C", "2i", 0.1915, 0.9793, 0.7966], ["C", "2i", 0.256, 0.0597, 0.7052], ["C", "2i", 0.2717, 0.5138, 0.7363], ["C", "2i", 0.304, 0.6311, 0.6502], ["C", "2i", 0.4429, 0.9068, 0.4233], ["C", "2i", 0.484, 0.9929, 0.3393], ["H", "2i", 0.0582, 0.7044, 0.1599], ["H", "2i", 0.0517, 0.6257, 0.4559], ["H", "2i", 0.0477, 0.3111, 0.1945], ["H", "2i", 0.1573, 0.7626, 0.3043], ["H", "2i", 0.1726, 0.4184, 0.2625], ["H", "2i", 0.2124, 0.9249, 0.9597], ["H", "2i", 0.2606, 0.5363, 0.1041], ["H", "2i", 0.2439, 0.9429, 0.4604], ["H", "2i", 0.328, 0.3761, 0.7242], ["H", "2i", 0.3138, 0.0995, 0.3119], ["H", "2i", 0.3545, 0.198, 0.0118], ["H", "2i", 0.3205, 0.7216, 0.9368], ["H", "2i", 0.4309, 0.5195, 0.7762], ["H", "2i", 0.4194, 0.3312, 0.4452], ["H", "2i", 0.4001, 0.0627, 0.1746], ["O", "2i", 0.0487, 0.0205, 0.1737], ["O", "2i", 0.1191, 0.7552, 0.6185], ["O", "2i", 0.2018, 0.216, 0.9702], ["O", "2i", 0.2748, 0.4874, 0.9365], ["O", "2i", 0.4407, 0.4163, 0.3871], ["N", "2i", 0.3577, 0.2231, 0.5369], ["N", "2i", 0.3764, 0.838, 0.9326], ["N", "2i", 0.4125, 0.9099, 0.8445]], "relaxed_in": "r²SCAN+rVV10", "starting_structure": "a measured one from the Crystallography Open Database"}, "values": {"r²SCAN_gap_without_the_coupling_eV": 3.33, "r²SCAN_gap_with_the_coupling_eV": 3.33, "valence_top_at": "near k = (0.17, −0.08, 0.33)", "conduction_bottom_at": "zone-boundary point k = (0.5, 0.5, 0.5)", "valence_spin_splitting_meV": 0, "valence_spin_splitting_coefficient_α_eV_Å": 0, "conduction_spin_splitting_meV": 0, "conduction_spin_splitting_coefficient_α_eV_Å": 0}, "ground_state": {"method": "r²SCAN+rVV10", "program": "dft", "energy_above_hull_meV_per_atom": 186, "magnetic_order": "none"}, "notes_on_the_results": {"notes": ["Without the coupling, neither edge is a threefold level that lies clear of the other bands, so no split-off energy is given.", "The remaining notes are on the crystal's structure and ground state.", "Its volume ends 6% smaller than in the measured structure from which it began. The calculation leaves out thermal and zero-point expansion."]}, "run_times": {"this_property": ["r²SCAN single point, 2 runs (68 atoms): 5 s (24 k-points) and 32 s (80 k-points) on 16 vCPUs.", "r²SCAN single point with band energies, 2 runs (68 atoms, 24 k-points): 11 s (bands at 54 k-points) and 13 s (bands at 77 k-points) on 16 vCPUs (AMD EPYC).", "r²SCAN+SOC single point with band energies (68 atoms, 24 k-points, with a search for the band edges over many further k-points): 52 s on 16 vCPUs (Intel Xeon).", "Together these used 30 vCPU-minutes."]}}